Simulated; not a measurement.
{"formula": "PbSnTe2", "space_group": "R-3m", "property": "refractive index and optical absorption", "method": {"name": "r²SCAN+rVV10 by independent particles, moved to HSE06's gap, without excitons, local fields, phonons or spin–orbit coupling", "program": "dft", "known_error": "In our test on PbTe, whose gap spin–orbit coupling nearly closes, this method falsely made it a solar cell of 28% efficiency."}, "notes": ["If p, d or f levels of Pb and Te form a band edge, spin–orbit coupling mixes them, which can brighten a weak or forbidden transition, though not one that parity forbids.", "The onsets share the error of HSE06's gap. In our tests on 56 compounds of Tl, Pb or Bi, HSE06 without spin–orbit coupling missed the measured gap by 0.5 eV on average, and was usually too wide.", "Coordinates of k are in the reciprocal axes of the conventional cell.", "The remaining notes are on the crystal's structure and ground state.", "Without spin–orbit coupling, the gap in r²SCAN+rVV10 of a compound of Pb, Bi or Po can be far wider than the real one, as it is in PbTe and Bi₂Te₃.", "With spin–orbit coupling a gap in r²SCAN+rVV10 is usually too narrow, so it needn't be nearer the real one than the gap without."], "caution": "Some of these results are doubtful; see the notes after them.", "structure": {"cell": {"a": 4.534, "c": 22.218}, "sites": [["Pb", "3a", 0, 0, 0], ["Sn", "3b", 0, 0, 0.5], ["Te", "6c", 0, 0, 0.2473]], "relaxed_in": "r²SCAN+rVV10", "starting_structure": "a calculated one from the Materials Project"}, "values": {"refractive_index_at_long_wavelengths": 5.57, "electronic_permittivity": 31.1, "refractive_index_at_589_nm": 4.8, "refractive_index_at_589_nm_by_polarisation": {"across c": 4.81, "along c": 4.79}, "birefringence_at_long_wavelengths": 0.004, "birefringence_at_589_nm": 0.025, "abbe_number": null, "onset_of_direct_absorption_at_1_per_μm_eV": 0.89, "onset_above_band_gap_eV": 0.23, "onset_of_direct_absorption_at_10_per_μm_eV": 1.19, "direct_absorption_at_589_nm_per_μm": 140, "efficiency_of_an_ideal_solar_cell_0.5_μm_thick_by_direct_absorption_percent": 19.0}, "measured": ["Measured on Pb0.50Sn0.50Te (alloy, NaCl type, Fm-3m): electronic permittivity 39.3 (4.5e+20 carriers per cm³, 300 K, p-type, Drude fit, infrared reflectivity).", "Measured on Pb0.50Sn0.50Te (alloy, Fm-3m): electronic permittivity 39.3 (4.5e+20 carriers per cm³, 300 K, p-type, infrared reflectivity)."], "ground_state": {"method": "r²SCAN+rVV10", "program": "dft", "energy_above_hull_meV_per_atom": 5, "magnetic_order": "none"}, "notes_on_the_results": {"notes": ["Spin–orbit coupling takes much of HSE06's gap, so this spectrum, which lacks it, may be far from the real one.", "Every transition is moved up by 0.13 eV, which makes the least direct gap 0.66 eV, as in HSE06. That is also its band gap.", "The transition across r²SCAN+rVV10's least direct gap, at the zone-boundary point k = (0, 0.5, 1), is weak: its Kane energy 2|p|²/m is 0.65 eV, as a mean over polarisations (0.90 across c and 0.16 along c). The first transition at that point whose mean Kane energy is 1 eV or more lies 0.32 eV higher.", "Up to 8 eV, the mean ε₂, smoothed, has peaks of 70 at 2.0 eV and 5.3 at 7.1 eV.", "Light of 589 nm lies above the direct gap, so the index there is the real part of a complex one, which we haven't tested and which can change fast with the wavelength. The mean index doesn't rise from 656 nm to 486, where it is 7.09 and 3.70, so it has no Abbe number.", "Sunlight (AM1.5G) offers 61.1 mA/cm² above the band gap of 0.66 eV, of which a film 500 nm thick on a mirror, with no reflection at its front, absorbs 54.2. With only the radiative loss of a perfect absorber with that gap, a film's efficiency would be 19.0%.", "Spin–orbit coupling, which is left out, narrows the least direct gap by 0.60 eV, and may move the onsets by as much. A solar cell's efficiency could be far from this one.", "Spin–orbit coupling may invert these bands, which would make this spectrum's edge false."]}, "run_times": {"this_property": ["HSE06 single point with band energies (4 atoms, 108 k-points, bands at 1 k-point): 16 s on 16 vCPUs (AMD EPYC).", "r²SCAN+rVV10 single point with independent-particle optics, 2 runs (4 atoms, 256 k-points): 10 s (1 k-point for the optics, 8 empty bands) and 7.8 min (24 empty bands) on 4 vCPUs (AMD EPYC).", "Together these used 36 vCPU-minutes."]}}